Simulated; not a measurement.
{"formula": "La2Pt3AuAs4", "space_group": "P-4m2", "property": "Mössbauer parameters", "of": {"nucleus": "197Au"}, "method": {"name": "r²SCAN", "program": "dft", "known_error": "Those of linear gold(I) were 11 to 38% too small, and those of square-planar gold(III) up to 1.9 mm/s off, most of all where the measured one is near zero."}, "notes": ["Spin–orbit coupling is left out, which can move the gradients at and beside Pt and Au. In our tests it moved some heavy elements' by next to nothing, and Bi's in Bi₂Se₃ by over half."], "values": {"sites": {"Au": {"isomer_shift_mm_per_s": null, "quadrupole_splitting_mm_per_s": -0.53, "Vzz_1e21_V_per_m2": -5.01, "asymmetry": 0, "Vzz_axis": "along c"}}}, "structure": {"cell": {"a": 4.551, "c": 9.765}, "sites": [["La", "2g", 0, 0.5, 0.2517], ["Pt", "1a", 0, 0, 0], ["Pt", "2g", 0, 0.5, 0.6118], ["Au", "1b", 0.5, 0.5, 0], ["As", "1c", 0.5, 0.5, 0.5], ["As", "1d", 0, 0, 0.5], ["As", "2g", 0, 0.5, 0.8657]], "relaxed_in": "r²SCAN", "starting_structure": "a calculated one from the Alexandria database"}, "ground_state": {"method": "r²SCAN", "program": "dft", "energy_above_hull_meV_per_atom": 109, "magnetic_order": "none"}, "notes_on_the_results": {"notes": ["The parameters are for atoms at rest. Velocities are for the γ ray of 77.3 keV. The splitting has the sign of eQVzz, for the ground level's tabulated quadrupole moment Q of +547 mb (Stone, IAEA, INDC(NDS)-0833, 2021).", "At Au the isomer shift comes out as +1.49 mm/s.", "By Löwdin's projections in the DFT code, Au's d orbitals hold 9.61 electrons, and dxy + dx²−y² − (dxz + dyz)/2 − dz² is +0.03, with z along the axis of Vzz. These counts move charge from anions to cations, so they compare only between sites with like neighbours, and to about 0.03 electron. A positive imbalance makes Vzz more positive, but uneven p orbitals, which aren't counted, often outweigh it.", "The isomer shift is against a source in Pt, from the density at the nucleus by a straight line that is fitted to the measured shifts of 12 sites. It misses those by nearly a fifth of their range, so the shift isn't given as a value."]}, "run_times": {"this_property": ["r²SCAN single point with electric field gradients (10 atoms, 1,960 k-points): 2.9 min on 4 vCPUs (Intel Xeon).", "r²SCAN single point with electric field gradients on a coarser k-mesh as a check (10 atoms, 968 k-points): 2.2 min on 4 vCPUs (Intel Xeon).", "r²SCAN single point (10 atoms, 432 k-points): 57 s on 4 vCPUs (Intel Xeon).", "Together these used 24 vCPU-minutes."]}}